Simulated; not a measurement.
{"formula": "Rb2TbScTe4", "space_group": "P2/m", "property": "point defect", "of": {"defect": "Zr on Tb's site"}, "method": {"name": "DD-RSH-CAM supercell at one k-point, with the atoms held where r²SCAN+rVV10 left them after a search in PBEsol, and corrected for its size", "program": "VASP 6.6.1, with our DFT code for the band gap and the permittivities, and pydefect 0.10.1 for the correction", "known_error": "Seventeen donors' levels were 0.19 eV from measured ones on average, but the six deeper than 0.1 eV were 0.4 off and the worst 1.7."}, "notes": ["Charges from +1 to −3 were calculated, in a supercell of 48 atoms whose images lie 9.8 Å apart. There, at one mean-value k-point, away from Γ, VASP relaxed 20 defect structures with PBEsol, and then, with r²SCAN+rVV10, the best at each charge that the defect held. A relaxation stops, often at its first step in the second functional, once it is predicted to gain under 4 meV more in the first or 8 meV in the second, and that gain is counted. One that runs out of steps may have up to 50 meV left. The size correction (after Kumagai and Oba) uses a static permittivity of 7.8 to 15.7 by axis.", "Where Zr has a partly filled d or f shell, its levels are less sure, since its structures and spins come from semilocal functionals, and a hybrid too can misplace such a shell.", "Only the nearest neighbours are listed, so longer bonds may be left out.", "The remaining notes are on the crystal's structure and ground state.", "Tb is calculated as trivalent, with its 4f electrons held in the core, so their moment and levels are left out. Its PAW file is pslibrary's, regenerated with an added f projector that was set by agreement with VASP.", "The gap in r²SCAN+rVV10 is typically 20 to 30% too narrow, by our tests."], "values": {"host_band_gap_eV": 2.11, "stable_charges": [1, 0], "transition_levels": [{"charges": "+1/0", "above_valence_band_eV": 1.36, "below_conduction_band_eV": 0.75}]}, "structure": {"cell": {"a": 7.626, "b": 4.399, "c": 8.792, "beta": 106.77}, "sites": [["Rb", "1a", 0, 0, 0], ["Rb", "1e", 0.5, 0.5, 0], ["Tb", "1f", 0, 0.5, 0.5], ["Sc", "1g", 0.5, 0, 0.5], ["Te", "2m", 0.2438, 0, 0.6996], ["Te", "2n", 0.2789, 0.5, 0.3059]], "relaxed_in": "r²SCAN+rVV10", "starting_structure": "a calculated one from the Alexandria database"}, "ground_state": {"method": "r²SCAN+rVV10", "program": "our DFT code", "energy_above_hull_meV_per_atom": 8, "magnetic_order_without_4f_moments": "none"}, "notes_on_the_results": {"notes": ["VASP then ran DD-RSH-CAM on six of the defect's structures and on the perfect cell, with the atoms held. Those are the states that were stable in r²SCAN or might become so, with any other spin that lay lowest in PBEsol but that neither of the two could hold, and the hybrid hasn't tested any other charge. The valence-band top is the perfect cell's highest level, moved by r²SCAN's step from its k-point to the true top, and the gap of 2.1 eV is DD-RSH-CAM's by our DFT code. Spin–orbit coupling is left out, and may narrow that gap by up to a few tenths of an eV. The 4f electrons of Tb are held in the core, so any band edge, level or trapping that they would bring is left out. DD-RSH-CAM's share of exact exchange falls from 100% at short range to 16% at long range, which is the inverse of the crystal's electronic permittivity, and is half way between at 0.4 Å.", "As the Fermi level rises through the gap, the defect's charge goes from +1 to 0. (+1/0) lies 1.36 eV above the valence-band top and 0.75 eV below the conduction-band bottom. No negative state was found to be stable in the gap (though the crossing (0/−1) lies only 0.01 eV inside the conduction band).", "Counting from the valence-band top, the study from r²SCAN+rVV10's energies, in HSE06's gap of 1.7 eV, has (+1/0) at 1.17 eV; (0/−1) at 1.64 eV. That puts (+1/0) 0.55 eV and (0/−1) 0.08 eV below HSE06's conduction-band bottom.", "At a charge of +1, it has 6 Te at 2.94 Å, where Tb had 6 Te at 3.08 Å. At a charge of 0, with one unpaired electron and 86% of the atoms' spin on one Zr, it has 6 Te at 2.99 to 3.02 Å, where Tb had 6 Te at 3.08 Å.", "In DD-RSH-CAM some of the charge is in a band at a charge of −3, so that state is left out."]}, "run_times": {"this_property": ["Our DFT code, r²SCAN DFPT permittivity and Born charges with their ground state (8 atoms, 80 k-points, 384-point k-mesh for the field's response in a reduced basis, 672-point k-mesh for the sum of the electric susceptibility): 7.1 min on 16 vCPUs (Intel Xeon).", "Our DFT code, RPA@r²SCAN dielectric matrix at one q-point with its ground state (8 atoms, 2 k-points, 1,178 empty bands, 150 eV screening cutoff): 37 s on 16 vCPUs (Intel Xeon).", "Our DFT code, DD-RSH-CAM single point (8 atoms, 48 k-points): 1.9 min on 16 vCPUs (Intel Xeon).", "Our DFT code, DD-RSH-CAM's screened stand-in single point with band energies (8 atoms, 48 k-points, bands at 1 k-point): 2.4 min on 16 vCPUs (Intel Xeon).", "Our DFT code, r²SCAN single point, 2 runs (8 atoms): 7 s (36 k-points) and 17 s (140 k-points) on 4 vCPUs (Intel Xeon).", "Our DFT code, r²SCAN single point with band energies (8 atoms, 36 k-points, bands at 96 k-points): 14 s on 16 vCPUs (Intel Xeon).", "Our DFT code, r²SCAN single point with band energies, 2 runs (8 atoms): 12 s (36 k-points, bands at 21 k-points) and 13 s (72 k-points, bands at 4 k-points) on 4 vCPUs (Intel Xeon).", "Our DFT code, HSE06 single point with band energies (8 atoms, 48 k-points, bands at 1 k-point): 1.9 min on 16 vCPUs (Intel Xeon).", "Our DFT code, r²SCAN DFPT Γ-point phonons, permittivity and Born charges with their ground state (8 atoms, 80 k-points, 384-point k-mesh for the field's response in a reduced basis, 672-point k-mesh for the sum of the electric susceptibility): 9.0 min on 16 vCPUs (Intel Xeon).", "pydefect, finite-size charge corrections, 33 runs: 2 to 5 s each on 4 vCPUs (AMD EPYC), summing to 88 s.", "Its runs, timed or not, include those on the perfect crystal, and the semilocal search for the defect's structures."]}}